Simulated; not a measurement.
{"material": "amorphous SiO₂/largely crystalline HfO₂ with an oxide layer of 75% La and 25% Ac", "family": "dipole layers between amorphous silica and largely crystalline hafnia", "design": {"dopant": "Ac", "codopant": "La", "share": 75}, "added_cations_1e14_per_cm2": {"Ac": 1.81, "La": 5.44}, "method": "Learned potentials made this structure. NEP89 quenched the two films, and PET-MAD relaxed them, and then, with every mass set to 25 u, melted the middle of the stack at 5000 K, held it at 3200 K for 4.5 ps, cooled it to 1400 K in 9 ps and then to 100 K, and relaxed it. r²SCAN at 500 eV (PAW, Γ point, dipole correction) then relaxed it for up to 12 steps, towards 0.12 eV/Å. Atoms tagged 0 stayed where the potentials put them, and those tagged 2 moved as one body. The undoped stacks' and crystalline oxides' values were calculated beforehand in the DFT code, with the same PAW files. A threshold shift is the vacuum step of a blank, which is the same stack with a layer of HfO₂, less this stack's.", "check_against_measurements": "This method missed its check: for six elements, differences between mean shifts were 0.32 V off, where 0.25 was allowed and predicting no change gives 0.44. That supports a large change's direction, and not its size. The other quantities are unchecked. No measured shift was compared for Ac.", "limits": "There is no silicon channel, gate metal or fixed charge, and the layer was put at the interface by hand. The potentials have no explicit long-range electrostatics. PET-MAD's energies favour large dipoles more than r²SCAN's do, so it probably exaggerates differences between layers. The slab's free faces can set its gap. The melt's height is fixed by an assumed volume for each oxide, which the added thickness mostly repeats.", "note": "This is one small glass. Its step scatters from glass to glass by 0.6 to 1.2 V, depending on the layer, so only the mean of many is a prediction. A state's shares are as the DFT code divides it among the atoms, and another division would give other shares.", "zero_of_the_shifts": "The blank only adds HfO₂ to HfO₂, which should shift nothing, yet its vacuum step lies 0.26 ± 0.05 V from that of the stack with no layer, for an unknown cause. So the zero of these shifts is unsure by about that much, and those from the blank were mostly more negative than the measured ones.", "threshold_shift_of_all_cells_V": {"mean": -0.598, "standard_error": 0.068, "cells": 128, "mean_from_the_stack_with_no_layer": -0.333}, "r2SCAN": {"vacuum_step_hafnia_less_silica_eV": -0.719, "slab_gap_eV": 4.485, "highest_filled_state_shares": {"O": 0.94, "Si": 0.01, "Hf": 0.01, "Ac": 0.0, "La": 0.03}, "lowest_empty_state_shares": {"O": 0.52, "Si": 0.05, "Hf": 0.1, "Ac": 0.03, "La": 0.29}, "threshold_shift_V": -0.865, "largest_force_left_eV_per_angstrom": 0.086, "dopants": {"Ac": {"effective_coordination_number": 6.42, "oxygen_bond_angstrom": 2.576, "share_of_its_oxygens_on_Si": 0.71, "share_of_its_oxygens_on_Hf": 0.29}, "La": {"effective_coordination_number": 5.24, "oxygen_bond_angstrom": 2.417, "share_of_its_oxygens_on_Si": 0.48, "share_of_its_oxygens_on_Hf": 0.48}}, "Si_O_Si_bridges": 42, "oxygens_on_one_Si": 12, "O_O_bonds": 0}, "structure_from_the_learned_potentials": {"cell_angstrom": [10.5, 10.5, 30.0], "elements": "O O Si O O O O Si O O O Si O O O Si O Si Si O O O O O O O Si O Si Si O O O Si O O Si O Si O Si O O O O Si O O Si O Si O O O O Si O O Si O O Si Si O O Si Si O Si Si O O O Hf O Hf O Hf Hf Hf Hf Hf O O O O O Hf O O O O O O O Hf O Hf O Hf O Hf O O Hf O Hf O Hf O O O Hf O O O O Hf O O O O O Hf O Hf Hf O O O Hf O Hf O O O O Hf O Hf O O O O O Ac La O O O O O O O La Ac La O O La O La La O", "tags": "01110110011110011111010011011001010100000110011000001100011110110000110111122212122222121112121122212221112212111122212212121121121111112222212111111111111111111111", "positions_angstrom": [[8.967, 6.445, 8.471], [9.939, 10.336, 13.315], [1.569, 1.837, 11.099], [4.883, 6.934, 9.945], [9.405, 0.626, 8.357], [8.45, 6.612, 12.674], [9.245, 4.976, 10.627], [9.169, 3.607, 6.602], [5.308, 5.463, 5.643], [7.868, 3.724, 15.473], [7.717, 9.098, 12.786], [7.396, 7.666, 12.09], [3.329, 7.434, 12.178], [7.286, 8.563, 8.234], [1.901, 3.538, 7.884], [2.16, 2.053, 13.904], [8.633, 0.236, 10.924], [2.046, 4.337, 9.249], [9.737, 10.465, 9.772], [2.807, 9.547, 10.004], [4.008, 9.13, 7.723], [3.618, 4.731, 9.497], [6.119, 5.39, 8.076], [0.86, 5.498, 9.144], [4.941, 9.412, 11.273], [9.665, 6.252, 15.337], [3.455, 10.267, 8.719], [1.08, 2.081, 12.621], [6.119, 1.491, 13.417], [6.698, 5.622, 6.524], [3.082, 10.198, 5.561], [0.595, 0.666, 10.429], [2.336, 0.606, 7.895], [8.552, 0.004, 12.53], [7.866, 4.524, 6.177], [3.045, 1.183, 11.333], [9.377, 0.523, 6.73], [7.292, 7.122, 6.168], [1.704, 3.716, 6.281], [3.676, 7.601, 5.428], [1.979, 0.696, 6.3], [1.784, 5.749, 14.801], [5.854, 7.253, 12.326], [3.804, 6.419, 7.608], [4.608, 0.813, 9.242], [7.123, 4.147, 14.096], [7.75, 1.248, 13.192], [8.884, 2.026, 6.277], [8.414, 7.812, 9.145], [9.402, 3.874, 8.187], [4.685, 5.792, 8.799], [0.396, 0.261, 6.152], [1.597, 3.258, 10.371], [5.964, 3.104, 13.662], [2.661, 4.949, 5.718], [9.754, 5.168, 9.092], [0.123, 4.007, 5.919], [0.082, 5.24, 12.949], [0.382, 6.255, 14.228], [6.433, 5.549, 14.444], [7.637, 7.599, 10.514], [7.172, 8.71, 6.6], [9.152, 5.209, 12.223], [5.472, 1.231, 11.946], [8.358, 9.813, 6.231], [4.127, 9.036, 6.107], [3.829, 6.07, 6.025], [2.122, 2.226, 5.724], [4.643, 7.792, 11.314], [4.499, 0.47, 10.89], [5.762, 9.239, 5.934], [9.705, 8.832, 9.513], [7.376, 6.972, 20.628], [7.181, 2.978, 19.075], [3.44, 2.545, 17.32], [3.836, 9.329, 23.038], [0.334, 5.448, 24.517], [2.083, 1.492, 24.141], [6.379, 10.491, 16.595], [7.332, 4.085, 23.048], [5.608, 5.711, 20.354], [2.084, 6.744, 24.146], [9.074, 5.495, 22.566], [7.336, 7.893, 24.572], [9.072, 0.244, 22.554], [0.334, 7.89, 24.568], [3.897, 9.436, 20.966], [0.334, 4.082, 23.043], [6.796, 1.748, 17.561], [3.769, 6.638, 20.04], [7.366, 9.754, 20.819], [5.587, 8.214, 22.757], [7.275, 4.366, 20.879], [2.083, 5.494, 22.562], [0.328, 6.792, 20.37], [0.372, 8.007, 18.515], [7.331, 2.64, 24.57], [7.333, 9.331, 23.038], [9.08, 2.968, 22.754], [9.012, 5.743, 20.387], [9.083, 8.214, 22.754], [0.333, 9.33, 23.039], [7.328, 0.198, 24.512], [0.155, 4.3, 20.868], [7.429, 8.344, 19.02], [0.349, 9.43, 20.975], [9.08, 1.494, 24.14], [5.582, 2.968, 22.756], [2.118, 10.339, 20.417], [5.585, 5.497, 22.564], [0.667, 1.224, 19.894], [5.739, 0.672, 14.736], [10.494, 3.01, 19.262], [3.532, 1.071, 19.65], [3.835, 0.195, 24.511], [2.085, 2.965, 22.751], [0.334, 2.638, 24.563], [9.301, 0.141, 20.452], [5.581, 0.245, 22.552], [3.834, 7.889, 24.568], [5.744, 2.072, 20.15], [2.084, 8.215, 22.754], [9.204, 9.462, 18.872], [5.585, 6.744, 24.15], [7.257, 8.456, 16.799], [3.968, 2.982, 19.215], [5.582, 1.491, 24.141], [1.707, 6.433, 18.234], [3.892, 4.253, 20.89], [0.326, 0.197, 24.51], [5.423, 0.141, 20.406], [0.029, 2.904, 17.327], [2.031, 5.628, 20.284], [5.976, 9.788, 18.685], [4.36, 9.736, 16.627], [2.054, 9.22, 18.783], [7.331, 5.448, 24.528], [9.083, 6.745, 24.15], [3.831, 2.637, 24.57], [3.834, 4.081, 23.044], [2.081, 0.242, 22.558], [8.774, 4.365, 18.79], [3.834, 5.447, 24.52], [5.579, 4.29, 18.759], [3.169, 3.302, 13.898], [1.763, 9.334, 12.361], [4.034, 5.492, 13.955], [2.02, 3.886, 19.13], [0.518, 7.773, 13.663], [4.077, 5.847, 16.209], [1.268, 2.25, 15.257], [8.979, 6.955, 18.505], [8.307, 0.209, 15.867], [6.012, 6.852, 18.584], [3.907, 7.582, 17.741], [7.484, 5.837, 16.736], [9.416, 2.047, 15.356], [2.6, 0.468, 14.068], [8.226, 4.07, 12.89], [2.017, 4.3, 16.625], [0.536, 8.83, 16.691], [2.54, 0.424, 16.652], [9.334, 8.742, 15.238], [8.749, 1.954, 19.855]]}, "structure_after_r2SCAN": {"cell_angstrom": [10.5, 10.5, 30.0], "elements": "O O Si O O O O Si O O O Si O O O Si O Si Si O O O O O O O Si O Si Si O O O Si O O Si O Si O Si O O O O Si O O Si O Si O O O O Si O O Si O O Si Si O O Si Si O Si Si O O O Hf O Hf O Hf Hf Hf Hf Hf O O O O O Hf O O O O O O O Hf O Hf O Hf O Hf O O Hf O Hf O Hf O O O Hf O O O O Hf O O O O O Hf O Hf Hf O O O Hf O Hf O O O O Hf O Hf O O O O O Ac La O O O O O O O La Ac La O O La O La La O", "tags": "01110110011110011111010011011001010100000110011000001100011110110000110111122212122222121112121122212221112212111122212212121121121111112222212111111111111111111111", "positions_angstrom": [[8.967, 6.445, 8.471], [9.996, 10.194, 13.276], [1.586, 1.781, 11.081], [4.936, 6.913, 9.934], [9.405, 0.626, 8.357], [8.496, 6.506, 12.659], [9.226, 4.932, 10.587], [9.169, 3.607, 6.602], [5.308, 5.463, 5.643], [8.031, 3.445, 15.308], [7.755, 8.986, 12.791], [7.435, 7.562, 12.089], [3.372, 7.266, 12.15], [7.286, 8.563, 8.234], [1.901, 3.538, 7.884], [2.263, 1.83, 13.84], [8.643, 0.157, 10.919], [2.036, 4.322, 9.263], [9.749, 10.44, 9.759], [2.805, 9.525, 9.97], [4.008, 9.13, 7.723], [3.609, 4.734, 9.49], [6.119, 5.39, 8.076], [0.86, 5.498, 9.144], [4.893, 9.33, 11.282], [9.789, 5.983, 15.279], [3.455, 10.267, 8.719], [1.117, 1.938, 12.62], [6.148, 1.314, 13.409], [6.698, 5.622, 6.524], [3.082, 10.198, 5.561], [0.605, 0.636, 10.389], [2.336, 0.606, 7.895], [8.597, -0.117, 12.521], [7.866, 4.524, 6.177], [3.069, 1.145, 11.308], [9.377, 0.523, 6.73], [7.292, 7.122, 6.168], [1.704, 3.716, 6.281], [3.676, 7.601, 5.428], [1.979, 0.696, 6.3], [1.879, 5.46, 14.679], [5.895, 7.16, 12.331], [3.804, 6.419, 7.608], [4.608, 0.813, 9.242], [7.198, 3.92, 14.009], [7.79, 1.117, 13.19], [8.884, 2.026, 6.277], [8.414, 7.812, 9.145], [9.402, 3.874, 8.187], [4.685, 5.792, 8.799], [0.396, 0.261, 6.152], [1.605, 3.225, 10.379], [5.978, 2.917, 13.671], [2.661, 4.949, 5.718], [9.754, 5.168, 9.092], [0.123, 4.007, 5.919], [0.086, 5.02, 12.877], [0.478, 6.009, 14.151], [6.537, 5.33, 14.384], [7.655, 7.568, 10.512], [7.172, 8.71, 6.6], [9.147, 5.08, 12.183], [5.525, 1.118, 11.918], [8.358, 9.813, 6.231], [4.127, 9.036, 6.107], [3.829, 6.07, 6.025], [2.122, 2.226, 5.724], [4.678, 7.704, 11.335], [4.505, 0.406, 10.884], [5.762, 9.239, 5.934], [9.719, 8.811, 9.473], [7.523, 6.612, 20.542], [7.329, 2.634, 18.982], [3.604, 2.212, 17.195], [3.982, 8.949, 22.907], [0.48, 5.068, 24.387], [2.229, 1.112, 24.01], [6.486, 10.159, 16.501], [7.478, 3.705, 22.917], [5.748, 5.352, 20.246], [2.23, 6.364, 24.015], [9.22, 5.115, 22.435], [7.482, 7.513, 24.441], [9.218, -0.136, 22.424], [0.48, 7.51, 24.437], [4.037, 9.084, 20.838], [0.48, 3.702, 22.912], [6.903, 1.396, 17.483], [3.906, 6.27, 19.971], [7.505, 9.391, 20.693], [5.733, 7.834, 22.626], [7.413, 3.992, 20.766], [2.229, 5.114, 22.431], [0.474, 6.434, 20.266], [0.505, 7.663, 18.391], [7.477, 2.26, 24.439], [7.479, 8.951, 22.907], [9.226, 2.588, 22.623], [9.16, 5.395, 20.27], [9.229, 7.834, 22.623], [0.479, 8.95, 22.908], [7.474, -0.182, 24.381], [0.31, 3.94, 20.753], [7.568, 8.009, 18.931], [0.5, 9.063, 20.839], [9.226, 1.114, 24.009], [5.728, 2.588, 22.625], [2.264, 9.982, 20.285], [5.731, 5.117, 22.433], [0.807, 0.855, 19.762], [5.774, 0.435, 14.685], [10.634, 2.65, 19.154], [3.675, 0.714, 19.508], [3.981, -0.185, 24.38], [2.231, 2.585, 22.62], [0.48, 2.258, 24.432], [9.455, -0.21, 20.326], [5.727, -0.135, 22.421], [3.98, 7.509, 24.437], [5.885, 1.717, 20.044], [2.23, 7.835, 22.623], [9.337, 9.122, 18.754], [5.731, 6.364, 24.02], [7.383, 8.135, 16.712], [4.122, 2.626, 19.086], [5.728, 1.111, 24.01], [1.848, 6.09, 18.13], [4.034, 3.872, 20.769], [0.472, -0.183, 24.38], [5.559, -0.204, 20.286], [0.146, 2.572, 17.234], [2.164, 5.263, 20.163], [6.088, 9.435, 18.569], [4.476, 9.358, 16.491], [2.197, 8.866, 18.651], [7.477, 5.068, 24.397], [9.229, 6.365, 24.019], [3.977, 2.257, 24.439], [3.98, 3.701, 22.914], [2.227, -0.138, 22.427], [8.916, 4.02, 18.694], [3.98, 5.067, 24.389], [5.73, 3.945, 18.641], [3.264, 3.075, 13.84], [1.792, 9.178, 12.287], [4.147, 5.258, 13.876], [2.166, 3.529, 19.006], [0.6, 7.533, 13.597], [4.163, 5.536, 16.125], [1.406, 1.954, 15.217], [9.115, 6.615, 18.428], [8.365, -0.097, 15.736], [6.139, 6.52, 18.516], [4.044, 7.264, 17.672], [7.588, 5.506, 16.674], [9.54, 1.733, 15.278], [2.735, 0.257, 13.957], [8.172, 3.919, 12.704], [2.163, 3.996, 16.519], [0.62, 8.514, 16.595], [2.693, 0.118, 16.543], [9.39, 8.435, 15.143], [8.894, 1.594, 19.731]]}, "run_times": ["melt and quench of 2 cells with the learned potential PET-MAD, 64 runs (164 atoms): 1,995 to 6,386 s each on 4 vCPUs (AMD EPYC, Intel Xeon).", "r²SCAN relaxation, 128 runs (164 atoms): 280 to 3,078 s each on 16 vCPUs (AMD EPYC, Intel Xeon).", "HSE06 single point, 4 runs (164 atoms): 790 to 1,304 s each on 16 vCPUs (AMD EPYC, Intel Xeon)."]}